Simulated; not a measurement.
{"material": "amorphous SiO₂/largely crystalline HfO₂ with an oxide layer of 50% P and 50% V, at 10.9×10¹⁴ cations/cm²", "family": "thinner and thicker dipole layers between amorphous silica and largely crystalline hafnia", "design": {"dopant": "P", "codopant": "V", "share": 50, "cations": 12}, "added_cations_1e14_per_cm2": {"P": 5.44, "V": 5.44}, "method": "Learned potentials made this structure. NEP89 quenched the two films, and PET-MAD relaxed them, and then, with every mass set to 25 u, melted the middle of the stack at 5000 K, held it at 3200 K for 4.5 ps, cooled it to 1400 K in 9 ps and then to 100 K, and relaxed it. r²SCAN at 500 eV (PAW, Γ point, dipole correction) then relaxed it for up to 12 steps, towards 0.12 eV/Å. Atoms tagged 0 stayed where the potentials put them, and those tagged 2 moved as one body. The undoped stacks' and crystalline oxides' values were calculated beforehand in the DFT code, with the same PAW files. A threshold shift is the vacuum step of a blank, which is the same stack with a layer of HfO₂, less this stack's. In trials with P alone, at eight cations a cell, no chain of bonds joined the silica to the hafnia in 3 of 16 cells. The shift of such a cell is that of two separate faces with the oxide between them, and not of a bonded gate stack. The blank's layer has as many cations as this one. What HSE06 adds to the blank is taken from a blank with eight. No cell was tested for whether bonds still join the silica to the hafnia.", "check_against_measurements": "At this dose the method failed its check. With La, Al and Y, mean shifts from the blank were 0.37 V off, where predicting no shift gives 0.29, though the three came out in the measured order. From the stack with no layer, which wasn't the check's zero, they were 0.20 V off. The measured values were interpolated or scaled from other doses, and the other elements and quantities are unchecked at this one. No measured shift was compared for P. No measured shift was compared for V.", "limits": "There is no silicon channel, gate metal or fixed charge, and the layer was put at the interface by hand. The potentials have no explicit long-range electrostatics. PET-MAD's energies favour large dipoles more than r²SCAN's do, so it probably exaggerates differences between layers. The slab's free faces can set its gap. The melt's height is fixed by an assumed volume for each oxide, which the added thickness mostly repeats.", "note": "This is one small glass. Its step scatters from glass to glass by 0.6 to 1.2 V, depending on the layer, so only the mean of many is a prediction. A state's shares are as the DFT code divides it among the atoms, and another division would give other shares.", "zero_of_the_shifts": "The blank only adds HfO₂ to HfO₂, which should shift nothing, yet its vacuum step lies 0.41 ± 0.05 V from that of the stack with no layer, for an unknown cause. So the zero of these shifts is unsure by about that much, and those from the blank were mostly more negative than the measured ones.", "r2SCAN": {"vacuum_step_hafnia_less_silica_eV": 2.135, "slab_gap_eV": 1.217, "highest_filled_state_shares": {"O": 0.95, "Si": 0.0, "Hf": 0.05, "V": 0.0, "P": 0.0}, "lowest_empty_state_shares": {"O": 0.26, "Si": 0.0, "Hf": 0.0, "V": 0.73, "P": 0.01}, "threshold_shift_V": -3.202, "largest_force_left_eV_per_angstrom": 0.085, "dopants": {"P": {"effective_coordination_number": 3.91, "oxygen_bond_angstrom": 1.532, "share_of_its_oxygens_on_Si": 0.04, "share_of_its_oxygens_on_Hf": 0.57}, "V": {"effective_coordination_number": 3.81, "oxygen_bond_angstrom": 1.725, "share_of_its_oxygens_on_Si": 0.0, "share_of_its_oxygens_on_Hf": 0.33}}, "Si_O_Si_bridges": 47, "oxygens_on_one_Si": 1, "O_O_bonds": 0}, "structure_from_the_learned_potentials": {"cell_angstrom": [10.5, 10.5, 32.0], "elements": "O O Si O Si O Si O O O O Si O Si O O Si O O O O O O Si O O O O Si O O O Si Si Si O O Si O O Si O Si O O Si Si O O Si O Si Si O Si Si O O O O O O O O O O O Si O O Si Si Hf O O Hf O Hf Hf O O O O O O Hf O Hf O O O O O Hf Hf O Hf Hf O O Hf Hf O O Hf Hf Hf O O Hf O Hf O O O O O O Hf Hf O O O Hf O Hf O O O O O O O O O O O O Hf O O O Hf Hf V O O O O O V O O O O O O V V O P P O O O V O O P P O O O O O V O P O O P O O O O O", "tags": "111000110001001010101111110011110111101001001100010100001011100110110101222222112212222211212222122111211211212111222212121211211121111121121121111111111111111111111111111111111111111111", "positions_angstrom": [[6.994, 2.592, 10.405], [3.549, 5.518, 9.938], [0.61, 6.237, 10.902], [10.055, 2.446, 8.99], [4.059, 4.326, 6.04], [10.076, 6.903, 7.832], [3.442, 6.168, 11.43], [7.998, 1.324, 12.424], [9.13, 8.247, 5.953], [6.52, 6.773, 7.795], [8.006, 0.011, 5.885], [4.345, 8.823, 10.503], [5.602, 4.932, 5.974], [1.937, 6.441, 5.732], [1.182, 7.333, 9.78], [5.473, 0.71, 6.622], [6.334, 5.36, 11.917], [7.048, 4.171, 8.027], [7.272, 6.667, 12.188], [9.766, 10.467, 7.738], [8.967, 0.36, 10.17], [5.575, 8.042, 9.895], [3.564, 9.396, 9.147], [2.657, 0.163, 8.956], [4.797, 3.272, 9.337], [9.847, 6.932, 11.607], [3.003, 5.303, 5.194], [2.064, 6.485, 7.357], [8.95, 0.148, 11.777], [6.832, 3.943, 12.607], [2.085, 3.362, 9.317], [4.742, 5.637, 12.269], [3.913, 1.186, 6.466], [8.382, 7.62, 11.444], [6.358, 3.758, 9.46], [4.693, 10.147, 11.323], [2.15, 8.188, 15.213], [9.46, 9.825, 6.248], [6.427, 5.133, 10.309], [7.665, 1.368, 8.08], [1.809, 9.397, 5.989], [8.071, 7.75, 9.828], [6.841, 5.403, 6.971], [6.835, 9.361, 7.998], [8.404, 9.14, 12.058], [0.58, 3.328, 9.935], [6.793, 7.977, 8.854], [0.389, 10.054, 5.464], [3.007, 0.001, 5.757], [4.288, 0.566, 12.608], [3.948, 2.685, 5.748], [3.465, 4.169, 9.07], [1.074, 7.456, 8.192], [0.328, 6.162, 5.427], [9.141, 1.09, 8.754], [9.542, 6.713, 6.305], [5.127, 7.926, 14.783], [3.537, 4.511, 7.521], [2.722, 1.02, 12.386], [5.368, 1.774, 12.533], [0.098, 4.855, 10.171], [3.166, 1.264, 7.912], [1.465, 8.93, 7.552], [0.748, 2.577, 11.367], [3.496, 7.796, 11.366], [2.218, 7.992, 5.227], [0.038, 0.247, 12.239], [6.81, 2.392, 12.035], [8.254, 5.712, 6.192], [1.624, 0.494, 10.076], [6.946, 0.243, 7.128], [1.288, 1.084, 11.654], [9.809, 8.867, 26.369], [2.805, 2.37, 24.8], [8.054, 4.774, 26.796], [8.057, 0.96, 25.28], [9.803, 2.372, 24.797], [4.556, 0.96, 25.284], [4.258, 4.214, 20.303], [7.613, 3.732, 22.856], [2.805, 7.618, 24.784], [1.057, 10.012, 26.801], [4.776, 10.203, 19.074], [8.06, 10.016, 26.801], [9.807, 5.09, 24.981], [6.307, 8.869, 26.373], [6.305, 10.344, 24.991], [1.058, 6.205, 25.264], [6.391, 9.734, 21.515], [10.106, 4.526, 22.106], [4.553, 10.015, 26.806], [0.102, 8.726, 16.766], [9.812, 7.618, 24.781], [2.807, 3.623, 26.382], [6.306, 3.626, 26.377], [8.054, 2.33, 26.753], [2.896, 2.549, 22.754], [9.805, 3.624, 26.379], [9.808, 10.344, 24.985], [2.01, 6.591, 16.986], [4.571, 0.04, 20.972], [6.34, 5.351, 22.474], [4.558, 2.328, 26.757], [2.155, 6.919, 20.635], [5.811, 0.218, 17.475], [1.057, 0.959, 25.279], [9.646, 2.647, 22.561], [2.573, 4.178, 21.625], [1.056, 7.569, 26.739], [9.855, 6.942, 22.609], [1.057, 4.768, 26.797], [0.914, 4.97, 20.602], [10.287, 2.522, 17.167], [4.452, 6.297, 23.127], [6.307, 5.091, 24.976], [8.059, 7.576, 26.735], [6.302, 2.371, 24.796], [2.808, 5.088, 24.983], [2.82, 7.447, 22.612], [8.057, 6.209, 25.262], [8.289, 7.261, 17.707], [4.558, 4.772, 26.797], [8.075, 6.192, 23.203], [2.806, 8.866, 26.371], [1.032, 1.803, 23.117], [3.118, 6.676, 18.805], [1.052, 2.325, 26.754], [4.891, 3.725, 22.469], [0.817, 8.521, 22.264], [1.126, 2.096, 15.017], [6.309, 7.621, 24.783], [6.362, 7.228, 21.659], [1.198, 6.236, 23.19], [0.568, 2.614, 20.662], [6.919, 1.544, 18.569], [4.608, 6.074, 19.967], [4.56, 7.575, 26.735], [8.153, 1.212, 23.164], [6.427, 2.162, 22.692], [2.806, 10.343, 24.988], [8.559, 8.529, 21.89], [4.5, 1.172, 23.064], [4.557, 6.207, 25.262], [0.726, 8.563, 20.298], [1.646, 8.963, 16.84], [4.304, 10.16, 13.942], [10.204, 6.716, 20.635], [8.381, 2.323, 20.751], [7.257, 8.212, 19.711], [8.914, 7.452, 14.934], [9.5, 3.992, 17.652], [0.941, 5.933, 14.715], [1.891, 5.883, 11.851], [0.858, 0.133, 20.323], [7.999, 3.777, 18.361], [2.063, 8.554, 18.62], [7.555, 9.63, 17.717], [5.002, 6.227, 15.81], [8.334, 6.52, 16.048], [4.645, 3.326, 18.504], [5.007, 9.4, 15.153], [4.376, 3.175, 17.001], [4.211, 9.601, 16.453], [1.726, 0.212, 16.633], [6.427, 4.314, 20.508], [7.128, 2.751, 19.747], [4.72, 6.872, 17.271], [5.053, 1.896, 16.533], [8.23, 8.575, 18.54], [2.013, 6.621, 15.422], [4.963, 4.399, 16.272], [3.432, 6.03, 14.98], [9.275, 5.039, 16.249], [3.52, 9.078, 21.743], [5.732, 1.865, 20.771], [1.422, 1.952, 16.56], [10.433, 4.734, 18.801], [1.472, 1.496, 20.068], [6.743, 6.052, 15.478], [9.55, 8.959, 19.14], [7.17, 8.438, 21.306], [2.864, 1.492, 20.926], [1.875, 1.806, 18.672], [2.876, 3.105, 16.641], [6.322, 10.105, 15.443], [2.521, 4.825, 19.17]]}, "structure_after_r2SCAN": {"cell_angstrom": [10.5, 10.5, 32.0], "elements": "O O Si O Si O Si O O O O Si O Si O O Si O O O O O O Si O O O O Si O O O Si Si Si O O Si O O Si O Si O O Si Si O O Si O Si Si O Si Si O O O O O O O O O O O Si O O Si Si Hf O O Hf O Hf Hf O O O O O O Hf O Hf O O O O O Hf Hf O Hf Hf O O Hf Hf O O Hf Hf Hf O O Hf O Hf O O O O O O Hf Hf O O O Hf O Hf O O O O O O O O O O O O Hf O O O Hf Hf V O O O O O V O O O O O O V V O P P O O O V O O P P O O O O O V O P O O P O O O O O", "tags": "111000110001001010101111110011110111101001001100010100001011100110110101222222112212222211212222122111211211212111222212121211211121111121121121111111111111111111111111111111111111111111", "positions_angstrom": [[7.044, 2.629, 10.376], [3.586, 5.556, 9.92], [0.617, 6.255, 10.896], [10.055, 2.446, 8.99], [4.059, 4.326, 6.04], [10.076, 6.903, 7.832], [3.464, 6.185, 11.435], [8.012, 1.357, 12.4], [9.13, 8.247, 5.953], [6.52, 6.773, 7.795], [8.006, 0.011, 5.885], [4.322, 8.857, 10.481], [5.602, 4.932, 5.974], [1.937, 6.441, 5.732], [1.195, 7.351, 9.772], [5.473, 0.71, 6.622], [6.366, 5.386, 11.91], [7.048, 4.171, 8.027], [7.287, 6.697, 12.158], [9.766, 10.467, 7.738], [8.976, 0.367, 10.163], [5.564, 8.086, 9.877], [3.493, 9.385, 9.131], [2.649, 0.202, 8.996], [4.802, 3.29, 9.341], [9.86, 6.967, 11.58], [3.003, 5.303, 5.194], [2.064, 6.485, 7.357], [8.959, 0.174, 11.778], [6.894, 3.98, 12.578], [2.08, 3.398, 9.33], [4.774, 5.645, 12.248], [3.913, 1.186, 6.466], [8.398, 7.652, 11.44], [6.364, 3.783, 9.467], [4.622, 10.257, 11.194], [2.05, 8.72, 14.7], [9.46, 9.825, 6.248], [6.438, 5.164, 10.294], [7.665, 1.368, 8.08], [1.809, 9.397, 5.989], [8.073, 7.758, 9.814], [6.841, 5.403, 6.971], [6.835, 9.361, 7.998], [8.396, 9.175, 12.014], [0.554, 3.373, 9.918], [6.793, 7.977, 8.854], [0.389, 10.054, 5.464], [3.007, 0.001, 5.757], [4.246, 0.716, 12.472], [3.948, 2.685, 5.748], [3.47, 4.193, 9.083], [1.074, 7.456, 8.192], [0.328, 6.162, 5.427], [9.141, 1.09, 8.754], [9.542, 6.713, 6.305], [5.249, 8.214, 14.494], [3.537, 4.511, 7.521], [2.728, 1.264, 12.227], [5.371, 1.868, 12.401], [0.082, 4.908, 10.106], [3.166, 1.264, 7.912], [1.465, 8.93, 7.552], [0.643, 2.653, 11.356], [3.519, 7.814, 11.37], [2.218, 7.992, 5.227], [0.04, 0.285, 12.232], [6.85, 2.436, 12.009], [8.254, 5.712, 6.192], [1.577, 0.561, 10.062], [6.946, 0.243, 7.128], [1.238, 1.191, 11.655], [9.624, 9.548, 25.947], [2.62, 3.05, 24.378], [7.869, 5.454, 26.374], [7.873, 1.64, 24.859], [9.619, 3.052, 24.375], [4.371, 1.64, 24.862], [4.097, 4.685, 19.854], [7.402, 4.405, 22.367], [2.621, 8.298, 24.362], [0.872, 10.692, 26.379], [4.668, 10.771, 18.709], [7.875, 10.696, 26.38], [9.623, 5.771, 24.559], [6.123, 9.549, 25.951], [6.121, 11.025, 24.57], [0.874, 6.886, 24.842], [6.156, 10.329, 21.198], [9.954, 5.09, 21.7], [4.369, 10.696, 26.384], [0.049, 9.288, 16.351], [9.627, 8.298, 24.359], [2.623, 4.304, 25.96], [6.122, 4.307, 25.955], [7.87, 3.01, 26.331], [2.687, 3.164, 22.333], [9.621, 4.305, 25.957], [9.624, 11.025, 24.563], [1.97, 7.262, 16.538], [4.381, 0.656, 20.58], [6.148, 6.038, 22.051], [4.374, 3.008, 26.335], [2.028, 7.482, 20.256], [5.732, 0.715, 17.129], [0.872, 1.639, 24.857], [9.48, 3.235, 22.137], [2.418, 4.788, 21.219], [0.872, 8.25, 26.318], [9.664, 7.655, 22.213], [0.873, 5.448, 26.375], [0.756, 5.599, 20.262], [10.217, 3.063, 16.633], [4.304, 6.979, 22.702], [6.122, 5.772, 24.554], [7.875, 8.256, 26.313], [6.118, 3.051, 24.375], [2.624, 5.769, 24.561], [2.634, 8.082, 22.224], [7.873, 6.889, 24.84], [8.134, 7.859, 17.371], [4.374, 5.453, 26.376], [7.887, 6.872, 22.771], [2.622, 9.547, 25.95], [0.856, 2.384, 22.678], [3.032, 7.205, 18.457], [0.868, 3.005, 26.332], [4.743, 4.385, 21.954], [0.667, 9.178, 21.87], [1.008, 2.348, 14.508], [6.124, 8.302, 24.361], [6.271, 7.823, 21.081], [1.01, 6.879, 22.751], [0.447, 3.217, 20.195], [6.709, 2.142, 18.084], [4.476, 6.562, 19.64], [4.376, 8.255, 26.313], [7.961, 1.876, 22.729], [6.238, 2.827, 22.274], [2.622, 11.023, 24.566], [8.394, 9.22, 21.46], [4.3, 1.821, 22.621], [4.373, 6.888, 24.84], [0.668, 9.179, 19.908], [1.606, 9.414, 16.434], [4.118, 10.31, 13.764], [10.07, 7.357, 20.256], [8.266, 2.909, 20.299], [7.117, 9.087, 19.267], [8.744, 7.983, 14.594], [9.462, 4.527, 17.235], [0.879, 6.448, 14.309], [1.912, 5.854, 11.795], [0.766, 0.743, 19.878], [7.944, 4.265, 17.843], [1.981, 9.077, 18.228], [7.6, 10.278, 17.217], [4.959, 6.481, 15.414], [8.244, 7.046, 15.751], [4.425, 3.886, 17.951], [4.978, 9.645, 14.928], [4.168, 3.569, 16.489], [4.213, 9.75, 16.244], [1.79, 0.671, 16.235], [6.304, 4.836, 19.915], [7.004, 3.331, 19.307], [4.645, 7.011, 16.901], [4.736, 2.209, 16.113], [8.174, 9.23, 18.12], [1.961, 7.176, 14.967], [4.85, 4.649, 15.601], [3.356, 6.541, 14.55], [9.332, 5.692, 15.904], [3.252, 9.693, 21.218], [5.587, 2.472, 20.33], [1.3, 2.37, 16.075], [10.313, 5.264, 18.445], [1.344, 2.114, 19.593], [6.732, 6.325, 15.212], [9.509, 9.527, 18.719], [7.011, 9.112, 20.87], [2.75, 2.169, 20.431], [1.724, 2.363, 18.174], [2.678, 3.598, 16.08], [6.197, 10.529, 15.08], [2.376, 5.4, 18.75]]}, "run_times": ["melt and quench of 2 cells with the learned potential PET-MAD, 64 runs (186 atoms): 2,482 to 6,458 s each on 4 vCPUs (AMD EPYC, Intel Xeon).", "r²SCAN relaxation, 127 runs (186 atoms): 178 to 1,046 s each on 16 vCPUs (AMD EPYC, Intel Xeon).", "HSE06 single point, 4 runs (186 atoms): 775 to 1,343 s each on 16 vCPUs (AMD EPYC, Intel Xeon)."]}